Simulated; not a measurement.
{"formula": "C", "space_group": "P6_3/mmc", "property": "dilute substitutional solute", "of": {"solute": "Al"}, "method": {"name": "r²SCAN+rVV10 supercell, relaxed in a fixed cell and corrected for its strain", "program": "dft", "known_error": "In pure non-magnetic metals, plain r²SCAN missed 22 measured heats of solution by 0.13 eV on average and up to 0.5, 32 changes of volume by 0.6 Å³ and up to 3.8, with transition metals' the worst, and 18 bindings with a vacancy by 0.07 eV and up to 0.2, and all three heats at saturation were 0.3 to 0.7 eV too high."}, "notes": ["One atom of Al took the place of one of C in a supercell of 80 atoms that repeats every 9.3 Å, and the atoms were relaxed in the fixed cell. Each of two unlike sites was calculated.", "No site between the atoms was calculated. Each relaxation kept its starting symmetry, so a lower form with less would have been missed. Zero-point motion and the entropy of vibrations are left out.", "An element's sites are numbered in the order in which the structure lists them."], "caution": "Some of these results are doubtful; see the notes after them.", "structure": {"cell": {"a": 2.455, "c": 6.679}, "sites": [["C", "2b", 0, 0, 0.25], ["C", "2c", "1/3", "2/3", 0.25]], "relaxed_in": "r²SCAN+rVV10", "starting_structure": "a measured one from the Crystallography Open Database"}, "values": {"replaces": "C", "site": ["C", "2b", 0, 0, 0.25], "heat_of_solution_from_its_element_eV": 5.96, "heat_of_solution_at_saturation_eV": 6.35, "change_of_volume_Å3_per_solute_atom": 7.8, "strongest_binding_with_a_neighbouring_vacancy_eV": 7.97}, "ground_state": {"method": "r²SCAN+rVV10", "program": "dft", "energy_above_hull_meV_per_atom": 0, "magnetic_order": "none"}, "notes_on_the_results": {"notes": ["Its heat of solution on C1 is 5.96 eV, counted from fcc Al (space group Fm-3m). It would be 6.24 eV on C2. At saturation the heat on C1 is 6.35 eV, with a chemical potential, counted from the element at 0 K, of −0.39 eV for Al, in equilibrium with solid Al₄C₃ from the Materials Project. The higher that is, the less dissolves.", "Relaxing moves the nearest atoms: 3 C by 0.23 Å outwards on average. By the cell's stress and the host's bulk modulus, each atom of Al would swell the crystal by 7.8 Å³, or 90% of a mean atom's volume. For the fixed cell's strain, 0.05 eV has been taken off its energy there. For so large a misfit, larger cells changed the heats by up to 0.2 eV in our tests. No moment was put on the solute.", "Its binding energy with a vacancy of C2 at 1.42 Å is 7.97 eV, so they attract. There the Al moves 0.64 Å towards the empty site, which is 45% of the way. That is counted from the solute and the vacancy in cells of their own, with every cell corrected for its strain.", "Only the neutral solute was calculated. The host's bands only touch or overlap slightly, so the real crystal may have a gap, and a charged solute may then cost less.", "The remaining notes are on the crystal's structure and ground state.", "The ground state's bands, in r²SCAN+rVV10, touch or overlap only slightly, and that functional can close a real gap."]}, "run_times": {"this_property": ["Choice of a supercell: 2 s on 16 vCPUs (Intel Xeon).", "r²SCAN+rVV10 single point, 9 runs: from 12 s (4 atoms, 4,800 k-points) to 3.5 min (80 atoms, 240 k-points) on 16 vCPUs (AMD EPYC), summing to 19 min.", "r²SCAN+rVV10 relaxation in a fixed cell, 8 runs (3×3×3 k-mesh): from 37 s (80 atoms, 5 steps) to 1.8 min (79 atoms, 19 steps) on 16 vCPUs (AMD EPYC), summing to 7.7 min.", "Together these used 7.2 vCPU-hours.", "Its runs, timed or not, include those on the perfect crystal, but not any shared ones behind its elements' energies and its competing phases."]}}